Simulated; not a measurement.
{"formula": "BiCoS", "space_group": "P2_13", "property": "band gap under pressure", "method": {"name": "r²SCAN, from cells of slightly less and more volume with the shape and atoms relaxed, at 0 K", "program": "dft", "known_error": "In our tests of r²SCAN on nine mostly stiff crystals without moments, the gap's dE/d ln V was on average 1.0 eV from the measured one and its dE/dP 7 meV per GPa, though a soft crystal's error per GPa can be many times that."}, "notes": ["The slopes leave out spin–orbit coupling, which can change them.", "The remaining notes are on the crystal's structure and ground state.", "Without spin–orbit coupling, the gap in r²SCAN of a compound of Pb, Bi or Po can be far wider than the real one, as it is in PbTe and Bi₂Te₃.", "With spin–orbit coupling a gap in r²SCAN is usually too narrow, so it needn't be nearer the real one than the gap without."], "caution": "Some of these results are doubtful; see the notes after them.", "values": {"gap_slope_with_pressure_meV_per_GPa": -0.8, "gap_slope_with_log_volume_eV": 0.08, "least_direct_gap_slope_with_log_volume_eV": 0.15, "hydrostatic_bulk_modulus_GPa": 109}, "structure": {"cell": {"a": 5.957}, "sites": [["Bi", "4a", 0.3659, 0.3659, 0.3659], ["Co", "4a", 0.0267, 0.0267, 0.0267], ["S", "4a", 0.6227, 0.6227, 0.6227]], "relaxed_in": "r²SCAN", "starting_structure": "a calculated one from the Alexandria database"}, "ground_state": {"method": "r²SCAN", "program": "dft", "energy_above_hull_meV_per_atom": 157, "band_gap_eV": 0.44, "band_gap_with_spin_orbit_eV": 0.32, "magnetic_order": "none"}, "notes_on_the_results": {"notes": ["With 2% less and more volume (steps of 0.02 in ln V), and the shape and atoms relaxed, the pressure changes by +2.30 and −2.08 GPa, which is a bulk modulus of 109 GPa.", "The r²SCAN gap changes by −2 meV when squeezed and by +2 meV when stretched, so dE/d ln V is 0.08 eV and dE/dP is −0.8 meV per GPa.", "The least direct gap changes by −3 meV when squeezed and by +3 meV when stretched, so its dE/d ln V is 0.15 eV and its dE/dP is −1.4 meV per GPa.", "A slope of under 1 eV in the volume is within the method's error, so even its sign is unsure.", "The remaining notes are on the crystal's structure and ground state.", "Another structure of this formula, one built by analogy with a form of CoSbS, in space group Pbca, lies 16 meV per atom below the crystal."]}, "run_times": {"this_property": ["r²SCAN relaxation in a fixed cell, 3 runs (12 atoms, 250 k-points, 3 steps): 6 to 11 s each on 16 vCPUs, summing to 23 s.", "r²SCAN single point with band energies, 3 runs (12 atoms, 108 k-points, bands at 35 k-points): 23 to 25 s each on 4 vCPUs (Intel Xeon), summing to 73 s.", "Together these used 11 vCPU-minutes."]}}